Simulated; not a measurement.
{"formula": "CdAu2I4", "space_group": "I-4", "property": "relaxed structure and formation energy", "method": {"name": "r²SCAN+rVV10", "program": "our DFT code"}, "notes": ["A learned potential took the relaxation's first steps, and DFT finished it. No distortion of lower symmetry was looked for, except any that an order of spins or orbitals brings, so the crystal may be unstable against one.", "The values with spin–orbit coupling rest on a further run, with no atom moved. All the others leave it out. In our tests on six compounds, our DFT code and VASP differed by 0.01 eV per atom on average in the coupling's effect on the formation energy.", "The hull is built from a list of measured and predicted phases of these elements, in the same method. Most of those were relaxed by a learned potential and then loosely by DFT, which in a few left the potential's cell as it was.", "In our tests the cohesive energies of 22 transition metals missed by 0.4 eV per atom on average, and a compound carries its elements' errors in proportion.", "A label such as Au1 counts that element's sites, in the structure's order.", "The formation energy is relative to hcp Cd, fcc Au and solid I₂.", "In our tests on compounds of Rh, Ir, Pd, Pt or Au with oxygen or a halogen, the gap in r²SCAN+rVV10 was typically 30 to 50% narrower than HSE06's, which may itself be too wide.", "With spin–orbit coupling a gap in r²SCAN+rVV10 is usually too narrow, so it needn't be nearer the real one than the gap without."], "caution": "Some of these results are doubtful; see the notes after them.", "structure": {"cell": {"a": 6.237, "c": 12.673}, "sites": [["Cd", "2a", 0, 0, 0], ["Au", "2b", 0, 0, 0.5], ["Au", "2c", 0, 0.5, 0.25], ["I", "8g", 0.229, 0.2674, 0.6348]], "relaxed_in": "r²SCAN+rVV10", "before_relaxation": {"source": "a calculated one from the Open Quantum Materials Database", "space_group": "I-4", "cell": {"a": 6.396, "c": 13.063}, "sites": [["Cd", "2a", 0, 0, 0], ["Au", "2b", 0, 0, 0.5], ["Au", "2c", 0, 0.5, 0.25], ["I", "8g", 0.2372, 0.2579, 0.6308]]}}, "values": {"formation_energy_eV_per_atom": -0.2, "energy_above_hull_meV_per_atom": 123, "cohesive_energy_eV_per_atom": 2.31, "band_gap_eV": 1.28, "gap_is_direct": true, "least_direct_gap_eV": 1.28, "density_g_per_cm3": 6.83, "volume_Å3_per_atom": 35.21, "magnetic_order": "none", "formation_energy_with_spin_orbit_eV_per_atom": -0.171, "band_gap_with_spin_orbit_eV": 1.07, "least_direct_gap_with_spin_orbit_eV": 1.07, "dimensions_of_bonding": 3, "is_polar": false, "nearest_neighbours_Å": {"Au–I": 2.78, "Cd–I": 2.81}, "neighbours": {"Cd": "4 I at 2.81 Å [CdI₄ tetrahedron, angles 105 to 112°]", "Au1": "4 I at 2.78 Å [AuI₄ tetrahedron, angles 104 to 112°]", "Au2": "4 I at 2.79 Å [AuI₄ tetrahedron, angles 106 to 117°]", "I": "2 Au at 2.78 and 2.79 Å and 1 Cd at 2.81 Å"}, "lowest_mixture_of_other_formulas": [{"formula": "CdI2", "space_group": "P6_3mc", "share_of_atoms": 0.429, "formation_energy_eV_per_atom": -0.71, "structure_is_from": "the Materials Project"}, {"formula": "AuI3", "space_group": "P2_1/c", "share_of_atoms": 0.381, "formation_energy_eV_per_atom": -0.049, "structure_is_by_analogy": true}, {"formula": "Au", "share_of_atoms": 0.191}], "energy_above_that_mixture_meV_per_atom": 123}, "notes_on_the_results": {"notes": ["Through its 4 I, Cd shares corners with 8 Au. Through its 4 I, each Au shares corners with 4 Cd and 4 Au (Au–I–Au 106°).", "Another structure of this formula, one built by analogy with a form of Ag₂CdI₄, in space group I-42m, lies 1 meV per atom above the crystal, which counts as a tie, and has nearly the same volume.", "No moments survive from a start with parallel spins.", "The band gap is direct, at Γ."], "on_the_method": {"known_error": "On compounds with a large volume per atom in our tests, it missed measured formation enthalpies by 0.06 eV per atom and volumes by 1.7% on average. Its competing phases and elements may have used any of our builds. Put on one zero, their energies agreed within 0.13 meV per atom in nine of ten, but about one magnetic run in fifty ended in another state."}}, "run_times": {"relaxation_and_ground_state": ["The learned potential PET-MAD, first guess at the structure, which DFT may not use (7 atoms): 13 s on 4 vCPUs (AMD EPYC).", "Our DFT code, r²SCAN+rVV10 single point, 2 runs (7 atoms, 32 k-points): 12 s and 15 s (spin-polarised) on 4 vCPUs (Intel Xeon).", "Our DFT code, r²SCAN+rVV10 relaxation (7 atoms, 32 k-points, 6 steps): 23 s on 4 vCPUs (Intel Xeon).", "Our DFT code, r²SCAN+rVV10 relaxation (7 atoms, 144 k-points, 4 steps): 15 s on 16 vCPUs (Intel Xeon).", "Our DFT code, r²SCAN+rVV10 single point with band energies, 2 runs (7 atoms, 36 k-points): 13 s (bands at 3 k-points) and 68 s (bands at 49 k-points) on 4 vCPUs (Intel Xeon).", "Our DFT code, r²SCAN+rVV10+SOC single point with band energies, 2 runs (7 atoms, 32 k-points): 8 s (bands at 8 k-points) and 13 s (with a search for the band edges over many further k-points) on 16 vCPUs (Intel Xeon).", "Together these used 19 vCPU-minutes."]}}